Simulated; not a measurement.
{"formula": "Ce10Os2Br15", "space_group": "P-1", "property": "a calculation that gave no result", "of": {"calculation": "relaxation and ground state"}, "method": {"name": "r²SCAN+U (U = 1 eV on Ce)", "program": "dft"}, "structure": {"cell": {"a": 9.621, "b": 10.736, "c": 11.417, "alpha": 91.36, "beta": 114.36, "gamma": 110.78}, "sites": [["Ce", "2i", 0.1915, 0.5944, 0.7323], ["Ce", "2i", 0.2767, 0.9252, 0.956], ["Ce", "2i", 0.3245, 0.2488, 0.1744], ["Ce", "2i", 0.3909, 0.9512, 0.6448], ["Ce", "2i", 0.4645, 0.3045, 0.8825], ["Os", "2i", 0.4658, 0.824, 0.8814], ["Br", "1a", 0, 0, 0], ["Br", "2i", 0.0584, 0.3354, 0.2151], ["Br", "2i", 0.1042, 0.6878, 0.4725], ["Br", "2i", 0.1688, 0.054, 0.7047], ["Br", "2i", 0.2436, 0.4171, 0.9495], ["Br", "2i", 0.3179, 0.7808, 0.1968], ["Br", "2i", 0.3617, 0.1169, 0.4123], ["Br", "2i", 0.4016, 0.4773, 0.6615]], "relaxed_in": null, "starting_structure": "a guess, made by putting other elements into another crystal's structure, and relaxing or resizing it with learned potentials"}, "notes_on_the_results": {"notes": ["It was stopped before it finished."]}, "run_times": {"relaxation_and_ground_state": ["The learned potential PET-MAD, first guess at the structure, which DFT may not use (27 atoms): 11 s on 4 vCPUs (Intel Xeon).", "r²SCAN+U single point, with its SCF unconverged, 18 runs: from 4.4 min (27 atoms, 12 k-points, spin-polarised) to 38 min (27 atoms, 4×4×4 k-mesh, spin-polarised) on 16 vCPUs (Intel Xeon), summing to 7.0 h.", "r²SCAN+U single point, 33 runs (27 atoms): from 89 s (18 k-points, spin-polarised, light settings) to 1.9 h (12 k-points, spin-polarised) on 16 vCPUs, summing to 16 h.", "r²SCAN+U single point, 3 runs (27 atoms, 4×4×4 k-mesh, spin-polarised): 62 min to 2.2 h each on 32 vCPUs (Intel Xeon), summing to 4.9 h.", "r²SCAN+U search for the lowest filling of the orbitals (27 atoms, 4 k-points, spin-polarised, light settings): 17 min on 16 vCPUs (Intel Xeon).", "r²SCAN+U search for the lowest filling of the orbitals (27 atoms, 4 k-points, spin-polarised, light settings): 65 min on 4 vCPUs (Intel Xeon).", "r²SCAN+U relaxation, with its SCF unconverged, 7 runs (27 atoms, spin-polarised): from 7.3 min (3×3×3 k-mesh) to 18 min (48 k-points) on 16 vCPUs, summing to 84 min.", "r²SCAN+U relaxation, 3 runs (27 atoms, 3×3×3 k-mesh, spin-polarised): from 68 min to 2.1 h (both of those: 12 steps) on 32 vCPUs (Intel Xeon), summing to 4.4 h.", "r²SCAN+U relaxation, 2 runs (27 atoms, 12 k-points, spin-polarised): 69 min (4 steps) and 96 min (9 steps) on 16 vCPUs (Intel Xeon).", "r²SCAN+U search for the lowest filling of the orbitals, with its SCF unconverged (27 atoms, 4 k-points, spin-polarised, light settings): 24 min on 4 vCPUs (Intel Xeon).", "r²SCAN+U single point, stopped by an error (27 atoms, 18 k-points, spin-polarised, light settings): 23 min on 16 vCPUs (Intel Xeon).", "Together these used 753 vCPU-hours."]}}